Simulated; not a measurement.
{"formula": "V5Si3", "space_group": "I4/mcm", "property": "pair of antisites", "of": {"defect": "Si and V on each other's sites", "charge": 0}, "method": {"name": "r²SCAN supercell, relaxed in a fixed cell", "program": "dft", "known_error": "It wasn't checked against measurement; in seven tests a larger cell changed it by up to 0.34 eV, and may change it by more where the two atoms aren't neighbours or leave their sites."}, "notes": ["Two nearby atoms of unlike elements, from among Si and V, were exchanged in a supercell of 48 atoms that repeats every 9.4 Å, and all atoms were relaxed in the fixed cell.", "An element's sites are numbered in the order in which the structure lists them."], "structure": {"cell": {"a": 9.35, "c": 4.697}, "sites": [["V", "4b", 0, 0.5, 0.25], ["V", "16k", 0.0745, 0.2246, 0], ["Si", "4a", 0, 0, 0.25], ["Si", "8h", 0.1659, 0.6659, 0]], "relaxed_in": "r²SCAN", "starting_structure": "a measured one from the Crystallography Open Database"}, "values": {"energy_to_exchange_two_nearby_atoms_eV": 2.71}, "ground_state": {"method": "r²SCAN", "program": "dft", "energy_above_hull_meV_per_atom": 0, "magnetic_order": "none"}, "notes_on_the_results": {"notes": ["The cheapest pair is Si2–V1 (2.49 Å), whose exchange takes 2.71 eV.", "The mean distance to the atoms that were nearest to each site goes from 2.57 to 2.60 Å with V on Si2's site and from 2.44 to 2.49 Å with Si on V1's site.", "A learned potential (PET-OMat) gave DFT its first guesses, and found no other low minimum by pushing the atoms around this pair, leaving aside any in which it goes back. Also relaxed: Si2–V2 (2.47 Å), 0.32 eV higher; Si1–V1 (5.23 Å), 0.60 eV higher; Si1–V1 (4.68 Å), 0.68 eV higher; Si1–V2 (2.50 Å), 0.77 eV higher; Si2–V2 (2.49 Å), 0.90 eV higher; Si2–V2 (2.70 Å), 0.92 eV higher."]}, "run_times": {"this_property": ["The learned potential PET-OMat, relaxations of a supercell with an antisite pair (48 atoms, 7 defect positions): 18 s on 16 vCPUs (Intel Xeon).", "r²SCAN relaxation in a fixed cell, 8 runs (48 atoms, 3×3×3 k-mesh): from 59 s (4 steps) to 3.3 min (7 steps) on 16 vCPUs (AMD EPYC), summing to 13 min.", "r²SCAN single point, 16 runs: from 5 s (16 atoms, 648 k-points) to 15 min (48 atoms, 3×3×3 k-mesh, spin-polarised) on 16 vCPUs (AMD EPYC), summing to 84 min.", "r²SCAN single point (16 atoms, 81 k-points): 8 s on 4 vCPUs (AMD EPYC).", "Together these used 26 vCPU-hours.", "Its runs, timed or not, include those on the perfect crystal."]}}